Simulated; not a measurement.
{"formula": "Ag2Au4Ga3", "space_group": "Cmce", "property": "orbital make-up of the electronic states", "method": {"name": "r²SCAN, with Löwdin's projections of the states", "program": "our DFT code", "known_error": "In our tests on 61 crystals, our DFT code and VASP agreed within 0.05 eV on a centre and 1 point on a share nine times in ten, but another choice of orbitals often changes a share by 10 to 60% of itself, and typically moves a centre by 0.1 eV, or by 0.3 for an early metal's d and 0.7 for a metal's p."}, "notes": ["Our DFT code projects the states on free atoms' orbitals, made orthogonal by Löwdin's method, and our own script averages over energy, so counts and shares are approximate.", "A shell's centre is the mean energy of the middle 80% of its filled states, over all its element's atoms, and its marks are the means around their 10% and 90% points. Its count includes its share of the bonds, so a formally empty shell has one too.", "Energies are from the Fermi level, and states are counted down to −12 eV, or −17 for Ga 4s and Ga 4p. A shell may have gaps between its marks, so its centre is a mean and needn't be a level. Weight in a distant band can pull a mark far out, and the centre too.", "Densities of states are of both spins, and are converged to about 5%, except beside narrow peaks and in dips. Those at the Fermi level are averaged over about 0.1 eV, so beside a steep edge they take in its tail.", "The rest of the states lies in shells that aren't named, such as most elements' outer s, or in no orbital, as between the atoms. Most metals' empty p shells aren't projected on, so their neighbours' counts and shares take in part of that weight.", "These states are calculated without spin–orbit coupling, which would split Au 5d."], "structure": {"cell": {"a": 5.682, "b": 16.121, "c": 7.126}, "sites": [["Ag", "8f", 0, 0.0768, 0.3802], ["Au", "8e", 0.25, 0.4243, 0.25], ["Au", "8f", 0, 0.1685, 0.0346], ["Ga", "4a", 0, 0, 0], ["Ga", "8e", 0.25, 0.2581, 0.25]], "relaxed_in": "r²SCAN", "starting_structure": "a calculated one from the Alexandria database"}, "values": {"filled_shells": {"Ag 4d": {"electrons_per_atom": 9.9, "centre_eV": -4.49, "lower_mark_eV": -5.9, "upper_mark_eV": -3.4}, "Au 5d": {"electrons_per_atom": 9.6, "centre_eV": -5.14, "lower_mark_eV": -6.7, "upper_mark_eV": -3.4}, "Ga 4s": {"electrons_per_atom": 1.3, "centre_eV": -6.71, "lower_mark_eV": -9.7, "upper_mark_eV": -1.2}, "Ga 4p": {"electrons_per_atom": 2.4, "centre_eV": -4.0, "lower_mark_eV": -7.7, "upper_mark_eV": -0.5}}, "states_at_the_fermi_level_per_eV_per_atom": 0.32, "mean_states_per_eV_per_atom_in_ranges_from_the_fermi_level": {"−1.5 to 0 eV": 0.29, "−0.3 to 0 eV": 0.32, "0 to 0.3 eV": 0.33, "0 to 1.5 eV": 0.27}, "shares_at_the_fermi_level_percent": {"Ga 4p": 45, "Au 5d": 14, "Ga 4s": 12, "Ag 4d": 3, "the rest": 27}, "states_at_the_fermi_level_per_eV_per_atom_of_its_element": {"Ag 4d": 0.049, "Au 5d": 0.098, "Ga 4s": 0.11, "Ga 4p": 0.43}}, "ground_state": {"method": "r²SCAN", "program": "our DFT code", "energy_above_hull_meV_per_atom": 58, "magnetic_order": "none"}, "notes_on_the_results": {"notes": ["Within 1.5 eV of the Fermi level the density of states, per eV and atom and averaged over about 0.1 eV, is highest (0.38) at −0.35 eV. Within 1.5 eV of the Fermi level it is lowest (0.21) at −1.10 eV."]}, "run_times": {"this_property": ["Our DFT code, r²SCAN single point with density of states (18 atoms, 245 k-points, 1,296-point k-mesh for the density of states): 1.9 min on 16 vCPUs (Intel Xeon)."]}}